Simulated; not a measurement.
{"formula": "InGaO3", "space_group": "P6_3/mmc", "property": "the gap and the moments in a hybrid functional", "method": {"name": "a hybrid functional, starting from the crystal as relaxed in r²SCAN", "program": "dft", "settings": {"hybrid": "B3LYP"}, "run_in": "B3LYP", "as_run": ["The DFT code calculated the crystal as relaxed in r²SCAN, with no atom moved, in B3LYP, which has 20% exact exchange at every range, with parameters fitted to molecules."], "in_general": "Bands and any moments are made self-consistent in the hybrid from the ground state's magnetic order, with atoms held and without spin–orbit coupling. The less a crystal screens, the more exact exchange it needs. In our tests against 125 nonmagnetic solids' measured gaps, HSE06 was mostly nearer where PBE0 gave under 5 eV, which averaged 0.5 too wide. PBE0 was nearer above. Beyond 6.5 eV both fell short. The DFT code gives the levels and the moments, and our own scripts find the band edges among them."}, "notes": ["The DFT code calculated the crystal as relaxed in r²SCAN, with no atom moved, in B3LYP, which has 20% exact exchange at every range, with parameters fitted to molecules."], "structure": {"cell": {"a": 3.321, "c": 12.045}, "sites": [["In", "2a", 0, 0, 0], ["Ga", "2c", "1/3", "2/3", 0.25], ["O", "2b", 0, 0, 0.25], ["O", "4f", "1/3", "2/3", 0.0875]], "relaxed_in": "r²SCAN", "starting_structure": "a measured one from the Crystallography Open Database"}, "values": {"band_gap_by_B3LYP_in_eV": 3.59}, "notes_on_the_results": {"notes": ["Band gap (B3LYP): 3.59 eV, indirect, from a point near k = (0.25, 0, 0) to Γ. The least direct gap is 3.81 eV, at Γ. r²SCAN's own gap is 2.22 eV, and its least direct gap is 2.46 eV. Here k is in the reciprocal axes of the conventional cell."]}, "run_times": {"this_calculation": ["B3LYP single point with band energies (10 atoms, 98 k-points, bands at 5 k-points): 24 s on 16 vCPUs (AMD EPYC)."]}}